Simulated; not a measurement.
{"formula": "AgCuInGaTe4", "space_group": "I-4", "property": "piezoelectric response", "method": {"name": "r²SCAN+rVV10, from the Berry phases and stresses of strained cells, the Born charges and the vibrations at Γ, at 0 K, with the response to a field in r²SCAN", "program": "dft", "known_error": "In our tests of r²SCAN on three crystals like wurtzite, d₃₃ was 2 to 20% from the measured one, and a soft crystal's coefficients, or those whose electrons' and atoms' parts largely cancel, can be much further off."}, "notes": ["The coefficients are the independent ones of one domain, in Voigt's notation, with x along a and y in the plane of a and b. e is for a held strain, and d for a free crystal.", "The values leave out spin–orbit coupling.", "The remaining notes are on the crystal's structure and ground state.", "r²SCAN+rVV10 puts Cu's and Ag's filled d levels too high, so such a compound's gap is typically 0.6 to 1.1 eV too narrow, and can close.", "With spin–orbit coupling a gap in r²SCAN+rVV10 is usually too narrow, so it needn't be nearer the real one than the gap without."], "caution": "Some of these results are doubtful; see the notes after them.", "values": {"largest_longitudinal_e_C_per_m2": null, "largest_longitudinal_d_pC_per_N": null, "largest_shear_d_pC_per_N": null, "size_of_hydrostatic_d_pC_per_N": null, "largest_longitudinal_g_mV_m_per_N": null, "largest_thickness_coupling_k2_percent": null, "largest_shear_thickness_coupling_k2_percent": null, "largest_clamped_film_e31f_C_per_m2": null, "largest_harvesting_figure_GPa": null, "e_C_per_m2": null, "d_pC_per_N": null}, "structure": {"cell": {"a": 6.258, "c": 12.247}, "sites": [["Ag", "2a", 0, 0, 0], ["Cu", "2c", 0, 0.5, 0.25], ["In", "2d", 0, 0.5, 0.75], ["Ga", "2b", 0, 0, 0.5], ["Te", "8g", 0.224, 0.2581, 0.3744]], "relaxed_in": "r²SCAN+rVV10", "starting_structure": "a calculated one from the Materials Project"}, "ground_state": {"method": "r²SCAN+rVV10", "program": "dft", "energy_above_hull_meV_per_atom": 5, "magnetic_order": "none"}, "notes_on_the_results": {"notes": ["The numbers that follow are only as calculated, and are too unsure to count as results. The response to a field didn't converge with the k-points. The DFT code puts the error of ε∞ at 1.5.", "Piezoelectric stress coefficients, with x along a and y in the plane of a and b: e₁₄ = −0.03, e₁₅ = 0.01, e₃₁ = 0.00 and e₃₆ = 0.01 C/m². Strain coefficients, for a free crystal, as calculated but too unsure to count: d₁₄ = −1.2, d₁₅ = 0.5, d₃₁ = 0.1 and d₃₆ = 0.5 pC/N.", "Elastic constants, with the atoms free and no field: C₁₁ = 67.8, C₁₂ = 42.7, C₁₃ = 42.9, C₃₃ = 65.5, C₄₄ = 26.5, C₆₆ = 27.4 and C₁₆ = 0.6 GPa.", "The longitudinal e is largest in size along (x, y, z) = (0.40, 0.71, 0.58), at −0.02 C/m². Of that, +0.59 comes from the electrons with the atoms held, and −0.61 from the atoms' shifts.", "A plate's most nearly longitudinal thickness vibration has a coupling k² of under 0.1%, however the plate is cut. A shear thickness vibration's k² is under 0.1% in any cut.", "In a film that its substrate holds in the plane, the transverse coefficient e₃₁,f, which is the charge on its faces for a stretch in the plane, is up to 0.04 C/m² in size, with the film's normal along (x, y, z) = (0.21, 0.71, 0.68). The harvesting figure e₃₁,f²/ε is under 0.1 GPa.", "In size, the largest longitudinal d is 0.4 pC/N, along (x, y, z) = (0.39, 0.72, 0.58). The largest voltage coefficient g of a plate with electrodes on its faces, which is d over the free crystal's permittivity, both along its normal, is 3.8 mV m/N, along (x, y, z) = (0.39, 0.72, 0.57). The largest shear coefficient of any cut is 1.3 pC/N in size, with the field along (x, y, z) = (0.54, 0.84, 0.00), and the shear in a plane that contains the field. The crystal isn't polar, so an equal pressure on all sides gives no polarisation.", "No total e here reaches 0.1 C/m², and two programs' values can differ by 0.02 C/m², so e and the figures that follow from it are rough."]}, "run_times": {"this_property": ["r²SCAN+rVV10 finite-difference Γ-point phonons with their ground state (8 atoms, 144 k-points): 7.2 min on 16 vCPUs (AMD EPYC).", "r²SCAN DFPT permittivity and Born charges with their ground state (8 atoms, 144 k-points, 8×8×8 k-mesh for the field's response in a reduced basis): 4.8 min on 16 vCPUs (AMD EPYC).", "r²SCAN DFPT permittivity and Born charges with their ground state (8 atoms, 800 k-points, 2,560-point k-mesh for the field's response in a reduced basis): 23 min on 32 vCPUs (AMD EPYC).", "r²SCAN+rVV10 single point with Berry-phase polarisation, 5 runs (8 atoms, 8×8×8 k-mesh): 66 s to 2.5 min each on 16 vCPUs (AMD EPYC), summing to 9.6 min.", "Together these used 18 vCPU-hours."]}}